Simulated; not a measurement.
{"formula": "Rb3Bi(PO4)2", "space_group": "P-3m1", "property": "effective masses", "method": {"name": "r²SCAN without spin–orbit coupling or phonons, as the bare bands' conductivity masses, averaged over each edge's carriers at 300 K", "program": "The DFT code and BoltzTraP2 26.3.1", "known_error": "Without spin–orbit coupling, masses in compounds of Tl, Pb, Bi, Po or At can be far off, and in our tests on two lead chalcogenides were about four times the measured ones or more."}, "notes": ["A carrier's mass is the harmonic mean over directions.", "The distance to the next band is the least at one k-point, among the states within 0.1 eV of the edge.", "Spin–orbit coupling on its heavy atoms can change the masses markedly.", "The remaining notes are on the crystal's structure and ground state.", "With spin–orbit coupling a gap in r²SCAN is usually too narrow, so it needn't be nearer the real one than the gap without."], "values": {"electron_mass_mₑ": 0.61, "electron_masses_by_direction_mₑ": {"in the ab plane": 0.47, "along c": 1.5}, "electron_density_of_states_mass_mₑ": 0.66, "effective_density_of_conduction_states_at_300_K_per_cm3": 1.4e+19, "conduction_bottom_at": "A", "distance_to_the_next_conduction_band_eV": 0.66, "hole_mass_mₑ": 2.0, "hole_masses_by_direction_mₑ": {"in the ab plane": 1.8, "along c": 2.5}, "hole_density_of_states_mass_mₑ": 2.9, "effective_density_of_valence_states_at_300_K_per_cm3": 1.2e+20, "valence_top_at": "H", "distance_to_the_next_valence_band_eV": 0.23}, "structure": {"cell": {"a": 5.776, "c": 8.163}, "sites": [["Rb", "1a", 0, 0, 0], ["Rb", "2d", "1/3", "2/3", 0.2529], ["Bi", "1b", 0, 0, 0.5], ["P", "2d", "1/3", "2/3", 0.737], ["O", "2d", "1/3", "2/3", 0.922], ["O", "6i", 0.187, 0.813, 0.6716]], "relaxed_in": "r²SCAN", "starting_structure": "a calculated one from the Alexandria database"}, "ground_state": {"method": "r²SCAN", "program": "dft", "energy_above_hull_meV_per_atom": 10, "magnetic_order": "none"}, "notes_on_the_results": {"notes": ["The remaining notes are on the crystal's structure and ground state.", "Without spin–orbit coupling, a wide gap in r²SCAN of an oxide of Bi is typically within about 10% of the measured edge of absorption."]}, "run_times": {"this_property": ["r²SCAN single point with band energies (14 atoms, 48 k-points, bands at 31 k-points): 12 s on 4 vCPUs (Intel Xeon).", "r²SCAN single point with band energies, 4 runs (14 atoms, 48 k-points): from 8 s (bands at 93 k-points) to 14 s (bands at 320 k-points) on 16 vCPUs (Intel Xeon), summing to 44 s.", "BoltzTraP2, band interpolation and Boltzmann transport (14 atoms, 5 bands, 284 irreducible k-points): 7 s on 4 vCPUs (AMD EPYC).", "Together these used 13 vCPU-minutes."]}}